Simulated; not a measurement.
{"formula": "CsIO3", "space_group": "R3m", "property": "relaxed structure and ground state", "method": {"name": "BLYP", "program": "dft", "in_general": "The crystal is relaxed with density functional theory in a plane-wave PAW code, using BLYP, a GGA functional, with spin. DFT starts from a learned potential's guess (PET-MAD or PET-OMat) where that lies near the starting structure, and from the starting structure too where the guess goes far. A few collinear magnetic orders are tried wherever a moment survives, and the relaxation keeps the starting symmetry unless such an order lowers it. All this is at 0 K, for perfectly ordered crystals, without zero-point energy, spin–orbit coupling, a Hubbard U or long-range dispersion forces."}, "values": {"volume_Å3_per_atom": 24.0, "density_g_per_cm3": 4.26, "formation_energy_eV_per_atom": -0.886, "band_gap_eV": 3.34, "least_direct_gap_eV": 3.34, "magnetic_order": "none"}, "structure": {"cell": {"a": 6.865, "c": 8.82}, "sites": [["Cs", "3a", 0, 0, 0], ["I", "3a", 0, 0, 0.4889], ["O", "9b", 0.1392, 0.8608, 0.3962]], "relaxed_in": "BLYP", "starting_structure": "a calculated one from the Open Quantum Materials Database", "before_relaxation": {"space_group": "R3m", "cell": {"a": 6.53, "c": 8.004}, "sites": [["Cs", "3a", 0, 0, 0], ["I", "3a", 0, 0, 0.4803], ["O", "9b", 0.1435, 0.8565, 0.373]]}}, "notes_on_the_results": {"notes": ["Relaxed CsIO₃: space group R3m, 5 atoms in the primitive cell, 24.00 Å³ per atom, 4.26 g/cm³", "Neighbours: Cs has 12 O (3 at 3.32, 6 at 3.49 and 3 at 3.87 Å) [distorted CsO₁₂ cuboctahedron]. I has 3 O at 1.85 Å [IO₃ trigonal pyramid]. O has 1 I at 1.85 Å and 4 Cs (1 at 3.32, 2 at 3.49 and 1 at 3.87 Å). The shortest Cs–I distance is 4.19 Å.", "Formation energy: −0.886 eV per atom, from bcc Cs (space group Im-3m), solid I₂ (space group Cmce) and O₂ molecules.", "Magnetism: no moments survive from a start with parallel spins.", "Band gap (BLYP): 3.34 eV, direct, at the zone-boundary point k = (0, 0, 1.5). Here k is in the reciprocal axes of the conventional cell."]}, "run_times": {"this_calculation": ["BLYP single point, 2 runs (5 atoms): 5 s (108 k-points, spin-polarised) and 10 s (500 k-points) on 4 vCPUs.", "BLYP relaxation, 2 runs (5 atoms, 108 k-points): 8 s (2 steps) and 16 s (7 steps) on 4 vCPUs (AMD EPYC).", "BLYP single point with band energies, 2 runs (5 atoms, 108 k-points): 7 s (bands at 17 k-points) and 11 s (bands at 69 k-points) on 4 vCPUs (AMD EPYC).", "Together these used 3.8 vCPU-minutes."]}}